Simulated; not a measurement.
{"formula": "Nb3ICl7", "space_group": "P3m1", "property": "effective masses", "method": {"name": "r²SCAN+rVV10 without spin–orbit coupling or phonons, as the bare bands' conductivity masses, averaged over each edge's carriers at 300 K", "program": "The DFT code and BoltzTraP2 26.3.1"}, "notes": ["A carrier's mass is the harmonic mean over directions.", "The distance to the next band is the least at one k-point, among the states within 0.1 eV of the edge.", "Spin–orbit coupling on its heavy atoms can change the masses markedly.", "The moments are held in their order, which a real crystal may have lost at 300 K. Another order, even of nearly the same energy, can halve or double a heavy mass.", "The remaining notes are on the crystal's structure and ground state.", "r²SCAN+rVV10 can choose the wrong magnetic order, or give one to a crystal that really has none."], "caution": "Some of these results are doubtful; see the notes after them.", "structure": {"cell": {"a": 6.828, "c": 6.824}, "sites": [["Nb", "3d", 0.1386, 0.8614, 0], ["I", "1a", 0, 0, 0.3216], ["Cl", "1b", "1/3", "2/3", 0.798], ["Cl", "3d", 0.5012, 0.4988, 0.1919], ["Cl", "3d", 0.8342, 0.1658, 0.762]], "relaxed_in": "r²SCAN+rVV10", "starting_structure": "a calculated one from the Alexandria database"}, "values": {"electron_mass_mₑ": 6.7, "electron_masses_by_direction_mₑ": {"in the ab plane": 5.0, "along c": 20}, "electron_density_of_states_mass_mₑ": 7.5, "effective_density_of_conduction_states_at_300_K_per_cm3": 5.2e+20, "distance_to_the_next_conduction_band_of_its_spin_eV": 0.19, "hole_mass_mₑ": 5.2, "hole_masses_by_direction_mₑ": {"in the ab plane": 3.8, "along c": 19}, "hole_density_of_states_mass_mₑ": 3.9, "effective_density_of_valence_states_at_300_K_per_cm3": 1.9e+20, "distance_to_the_next_valence_band_of_its_spin_eV": 0.83}, "ground_state": {"method": "r²SCAN+rVV10", "program": "dft", "energy_above_hull_meV_per_atom": 15, "magnetic_order": "antiferromagnetic"}, "notes_on_the_results": {"notes": ["The gap of these bands, 0.49 eV, is well under HSE06's, 1.08, so their edges may be other states than the real ones, or have other shapes.", "The magnetic cell is twice as large as the crystal's primitive cell. That folds the bands, so the next band can be the same one, brought from another wavevector.", "The remaining notes are on the crystal's structure and ground state.", "In r²SCAN+rVV10, a gap as narrow as this crystal's is often half the real one, or less."], "on_the_method": {"known_error": "We have no test on magnets or on bands as narrow as its electrons' and holes', whose masses depend strongly on the functional, and whose real carriers often hop as small polarons."}}, "run_times": {"this_property": ["r²SCAN+rVV10 single point with band energies, 4 runs (22 atoms, 72 k-points, spin-polarised): from 43 s (bands at 17 k-points) to 6.1 min (bands at 320 k-points) on 16 vCPUs (Intel Xeon), summing to 14 min.", "BoltzTraP2, band interpolation and Boltzmann transport (22 atoms, 8 bands, 95 irreducible k-points): 2 s on 4 vCPUs (AMD EPYC).", "Together these used 3.7 vCPU-hours."]}}